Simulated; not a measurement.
{"film": "amorphous As₂Se₃", "guest": "Y", "method": "Plane-wave PAW DFT in our DFT code, at Γ, in fixed periodic cells with one added atom of the guest. Many starts were proposed by a learned potential, and r²SCAN found every structure here, with a cutoff of 330 eV, coarse grids and a held total spin. Energies are single points at those structures, with a free spin and the program's search for lower electronic states, in r²SCAN, r²SCAN+rVV10 and PBEsol at 570 eV, and in HSE06 and DD-PBE0 at 510 eV. (The cutoffs are smooth, and the program's warnings quote their upper ends, 10% higher.) Another method may prefer another site, spin or path than r²SCAN's. DD-PBE0 is PBE0 with 1/ε∞ of exact exchange, here 0.13. A full shell with a wide gap was tested for a magnetic state only in r²SCAN. There is no spin–orbit coupling, and no thermal or zero-point term. A cell's highest filled and lowest empty Kohn–Sham levels are given where they lie at the guest, shifted for its images, which can put them outside the gap.", "cells": "The film is modelled by 6 periodic cells, with no surface, which were chosen from 10 for a low energy and a wide gap. First a learned NEP potential quenched them from the melt at a median rate of about 0.5 K/ps under 0.3 GPa, and the learned PET-MAD-S 1.6 annealed those. r²SCAN, in an earlier build of our DFT code, then aged each by keeping whichever of over 100 local disturbances lowered it, and r²SCAN+rVV10 relaxed it to zero stress. This record uses 2 of them.", "check_against_measurements": "We found no measured energy of solution or charge level to check these against. The charges missed their comparison: cells with Cu, Ag or Au are stablest at −1 at mid-gap, while tracers of all three drift as about +1 in the real glass. In HSE06, +1 lies under 0.1 eV higher (4% of the gap or less). The guest's Bader charge is nearly the same at both, so the glass holds the two further electrons. Ten ions' bonds in silica, two silicate glasses and As₂Se₃ were a mean of 3.7% from those in X-ray absorption, and mostly too long, which missed our mark of 3%. The measured ions have compensating charges nearby, which these lack, and six are in a glass of another composition.", "known_errors": "Cells scatter by a median 0.14 eV, and in 10 trials another seed's first search moved the stablest energy by a mean of 0.15 eV (each about 6% of a typical one), and at worst by 0.65 eV. In cells four times as large, 9 energies at charge +1 moved by a mean of 0.02 eV (about 1%), 16 at +2 by 0.10 eV (2%), and 10 at higher charges by 0.25 eV (5%), and at worst by 0.53 eV. About a tenth of charged sites have a potential that is centred away from the guest, and can be further off. VASP's r²SCAN, at the same structures, differed from 21 energies of solution by a mean of 0.04 eV (1.5%). A search twice as hard found a site over 0.1 eV lower for 16 of 81 charges, and ended that much higher for 3. Real films have rarer and deeper sites, and other defects, than a few small cells do, and their density may differ.", "film_alone": {"atoms_in_a_cell": {"As": 42, "Se": 63}, "density_g_per_cm3": 4.47, "r²SCAN_permittivity_at_Γ_as_a_median_of_three_cells": {"static": 10.57, "optical": 7.47}, "gap_at_Γ_eV": {"r²SCAN": 1.52, "r²SCAN+rVV10": 1.5, "PBEsol": 1.23, "HSE06": 2.0, "DD-PBE0": 2.0}, "flaws_summed_over_these_cells": {"As with 4 bonds": 1, "Se with 3 bonds": 2, "Se with 1 bonds": 1}}, "definitions": "An energy of solution is that of moving one atom from its own crystal (hcp Y, relaxed in each semilocal method on a dense mesh), or from the vacuum, to the lowest site found in a cell. Any electrons go to or from the middle of that method's gap. A real contact sets another Fermi level, and each eV higher adds the charge × 1 eV, so a negative energy needn't mean that the metal dissolves. A charge is the whole cell's, and needn't be the guest's oxidation state. Its images are corrected by Kumagai and Oba's scheme. Charges from 0 to +3 were tried. A learned potential relaxed over 100 starts in a cell, in its voids and its bonds, and at each charge r²SCAN relaxed the lowest few and some others. The guest replaces no atom, so a slow reaction with the film could end lower. A charge has values only if r²SCAN leaves no loose electron, hole or spin in the film in at least half of the cells, though the film's own bonds may take up or give a pair of electrons. A level under 0 or over the gap lies in a band. Two of the film's atoms count as bonded up to 0.33 Å over their covalent radii's sum, unless both are Si, Ge, B or P and they share two or more N, O or C neighbours. A bond is listed as broken or made only if their distance also changes by over 0.5 Å, and a metal's contacts with metals, Si or Ge aren't listed.", "stablest_charge_at_mid-gap": {"r²SCAN": "+1", "r²SCAN+rVV10": "+1", "PBEsol": "+1", "HSE06": "+1", "DD-PBE0": "+1"}, "its_mean_energy_of_solution_eV": {"from_its_crystal": {"r²SCAN": -4.51, "r²SCAN+rVV10": -4.66, "PBEsol": -4.42}, "from_the_free_atom": {"r²SCAN": -8.62, "r²SCAN+rVV10": -8.99, "PBEsol": -9.03, "HSE06": -8.47, "DD-PBE0": -8.32}}, "references'_moments_μB": {"the_free_atom": 1.0, "an_atom_of_its_crystal": {"r²SCAN": 0.7, "r²SCAN+rVV10": 0.6, "PBEsol": 0.0}}, "mean_charge_levels_over_the_valence_edge_eV": {"r²SCAN+rVV10": {"+3/+1": -0.11}, "HSE06": {"+3/+1": 0.1}, "DD-PBE0": {"+3/+1": 0.16}}, "methods_agree_on": {"the_stablest_charge": true, "the_sign_from_its_crystal": true, "the_sign_from_the_free_atom": true}, "by_charge": {"+1": {"mean_from_its_crystal_eV": {"r²SCAN": -4.51, "r²SCAN+rVV10": -4.66, "PBEsol": -4.42}, "mean_from_the_free_atom_eV": {"r²SCAN": -8.62, "r²SCAN+rVV10": -8.99, "PBEsol": -9.03, "HSE06": -8.47, "DD-PBE0": -8.32}, "r²SCAN_lowest_sites": {"cell 1": {"from_its_crystal_eV": -4.22, "charge_correction_in_that_eV": 0.13, "film's_bonds_changed": {"broken": {"As–Se": 4, "Se–Se": 2}, "made": {"As–Se": 3, "Se–Se": 1}}, "neighbours_Å": "Se 2.81, Se 2.84, Se 2.89, Se 2.90, Se 2.91, Se 2.99, Se 3.14, As 3.36", "guest's_Bader_charge_e": 1.92, "cell's_moment_μB": 0, "atoms_within_3.6_Å_of_the_guest_xyz": "Se -2.19 -1.77 0.08; Se 1.79 2.19 -0.27; Se -0.49 0.45 -2.81; Se 1.41 -2.39 -0.87; Se 2.19 -0.92 1.68; Se -1.32 1.03 2.47; Se -2.52 1.77 -0.60; As 3.33 0.39 -0.13; As -3.19 0.05 1.08"}, "cell 2": {"from_its_crystal_eV": -4.79, "charge_correction_in_that_eV": 0.15, "film's_bonds_changed": {"broken": {"As–Se": 1, "Se–Se": 1}, "made": {"As–Se": 1}}, "guest's_Bader_charge_e": 1.93, "cell's_moment_μB": 0, "atoms_within_3.6_Å_of_the_guest_xyz": "Se -2.35 1.01 1.07; Se 0.60 -1.81 2.05; Se -1.68 -2.25 -0.78; Se 1.18 1.38 2.29; Se 1.25 2.40 -1.49; Se 2.68 -1.09 -1.10; Se -0.99 0.42 -2.95"}}}, "+2": {"mean_from_its_crystal_eV": {"r²SCAN": -3.54, "r²SCAN+rVV10": -3.71, "PBEsol": -3.61}, "mean_from_the_free_atom_eV": {"r²SCAN": -7.65, "r²SCAN+rVV10": -8.05, "PBEsol": -8.22, "HSE06": -7.38, "DD-PBE0": -7.33}, "r²SCAN_lowest_sites": {"cell 1": {"from_its_crystal_eV": -3.23, "charge_correction_in_that_eV": 0.5, "film's_bonds_changed": {"broken": {"As–Se": 3, "Se–Se": 2}, "made": {"As–Se": 3, "Se–Se": 1}}, "neighbours_Å": "Se 2.87, Se 2.89, Se 2.90, Se 3.02, Se 3.05, Se 3.07, Se 3.13, Se 3.33", "guest's_Bader_charge_e": 1.95, "cell's_moment_μB": 1.0, "guest's_Hirshfeld_moment_μB": 0.01, "atoms_within_3.6_Å_of_the_guest_xyz": "Se -2.41 -0.64 -1.41; Se 2.86 -0.26 0.38; Se 1.01 2.43 -1.22; Se 0.67 -1.41 -2.58; Se -2.00 2.09 0.97; Se 1.99 1.52 1.78; Se 0.11 -0.99 2.97; Se -1.12 -3.13 -0.15"}, "cell 2": {"from_its_crystal_eV": -3.85, "charge_correction_in_that_eV": 0.43, "film's_bonds_changed": {"broken": {"As–Se": 1, "Se–Se": 1}, "made": {"As–Se": 1}}, "guest's_Bader_charge_e": 1.94, "cell's_moment_μB": 1.0, "guest's_Hirshfeld_moment_μB": 0.01, "atoms_within_3.6_Å_of_the_guest_xyz": "Se -2.35 1.00 1.09; Se 0.62 -1.82 2.05; Se -1.69 -2.24 -0.77; Se 1.16 1.38 2.30; Se 1.25 2.40 -1.50; Se 2.67 -1.10 -1.11; Se -0.99 0.42 -2.94"}}}, "+3": {"mean_from_its_crystal_eV": {"r²SCAN+rVV10": -2.93, "PBEsol": -2.94}, "mean_from_the_free_atom_eV": {"r²SCAN": -6.86, "r²SCAN+rVV10": -7.26, "PBEsol": -7.55, "HSE06": -6.66, "DD-PBE0": -6.63}, "r²SCAN_lowest_sites": {"cell 1": {"from_its_crystal_eV": -2.57, "charge_correction_in_that_eV": 1.03, "film's_bonds_changed": {"broken": {"As–Se": 2}, "made": {"As–Se": 1}}, "neighbours_Å": "Se 2.76, Se 2.88, Se 2.99, Se 3.00, Se 3.01, Se 3.04, Se 3.12", "guest's_Bader_charge_e": 1.95, "cell's_moment_μB": 0, "atoms_within_3.6_Å_of_the_guest_xyz": "Se 2.41 -0.37 -1.29; Se -1.66 0.54 -2.29; Se 0.64 2.77 -0.93; Se -2.60 -0.65 1.36; Se -1.21 -2.51 -1.15; Se 0.66 -2.36 1.80; Se 1.50 1.12 2.49; As 1.63 1.33 -2.72"}, "cell 2": {"charge_correction_in_that_eV": 1.05, "film's_bonds_changed": {"broken": {"As–Se": 2}, "made": {"As–Se": 2}}, "guest's_Bader_charge_e": 1.96, "cell's_moment_μB": 0, "atoms_within_3.6_Å_of_the_guest_xyz": "Se 0.71 -2.67 0.42; Se 2.09 1.71 0.94; Se -1.53 2.40 0.37; Se -1.69 0.06 -2.37; Se -0.03 0.24 3.07; Se 1.84 0.03 -2.48; Se -2.97 -1.11 0.40; As -3.31 0.96 -0.79"}}}}, "charges_with_no_value": {"0": "In r²SCAN much of the spin lies in the film, away from the guest, in most or all of the cells."}, "doubts": ["Some of these results are doubtful; see the notes after them."], "notes_on_the_results": {"doubts": ["At charge +1 in cell 1, the guest binds to or undoes a flaw of the cell's own (As with 4 bonds, Se with 3 bonds), which may hold some of the charge, and may be rarer in a real film.", "At charge +1 in cell 2, the guest binds to or undoes a flaw of the cell's own (Se with 1 bonds), which may hold some of the charge, and may be rarer in a real film.", "At charge +2 in cell 1, the guest binds to or undoes a flaw of the cell's own (As with 4 bonds, Se with 3 bonds), which may hold some of the charge, and may be rarer in a real film.", "At charge +2 in cell 2, in r²SCAN, r²SCAN+rVV10, PBEsol, HSE06 and DD-PBE0, a hole lies in the film, or in a new bond between its anions.", "At charge +2 in cell 2, the program questions the state or energy in HSE06 and DD-PBE0 (gap_may_close).", "At charge +2 in cell 2, the guest binds to or undoes a flaw of the cell's own (Se with 1 bonds), which may hold some of the charge, and may be rarer in a real film.", "At charge +2, the cells' sites rank quite differently in PBEsol than in r²SCAN, so the mean there is probably too high, and its levels unsure.", "At charge +3 in cell 1, the guest binds to or undoes a flaw of the cell's own (As with 4 bonds, Se with 3 bonds), which may hold some of the charge, and may be rarer in a real film."]}, "run_times": ["the guest's starting places, by geometry alone, 2 runs: 10 to 13 s each on 4 vCPUs (AMD EPYC 9755).", "relaxations with a learned potential, and not DFT, 16 runs (106 atoms): 5 to 19 s each on one shared H100.", "relaxations at each charge, in r²SCAN at the searches' cutoff, in our DFT code, 2 runs (106 atoms): 138 to 139 s each on one H100.", "single points in r²SCAN, then r²SCAN+rVV10, then PBEsol, with the search for lower states, in our DFT code, 8 runs (105 to 106 atoms): 141 to 1,065 s each on 8 vCPUs (AMD EPYC, AMD EPYC 9755).", "single points in HSE06, then DD-PBE0, with the search for lower states, in our DFT code, 2 runs (105 atoms): 23 to 62 s each on one H200.", "relaxations at each charge, in r²SCAN at the searches' cutoff, in our DFT code (106 atoms): 574 s on 4 vCPUs (AMD EPYC 9755).", "single points in HSE06, then DD-PBE0, with the search for lower states, in our DFT code, 6 runs (106 atoms): 48 to 59 s each on one H100.", "relaxations of the film with the guest taken out, in r²SCAN at the searches' cutoff, in our DFT code, 2 runs (105 atoms): 579 to 1,154 s each on 4 vCPUs (AMD EPYC 9755).", "single points in r²SCAN, with the search for lower states, in our DFT code, 2 runs (105 atoms): 422 to 606 s each on 8 vCPUs (AMD EPYC 9755).", "the free atom in r²SCAN, in our DFT code (1 atoms): 145 s on 8 vCPUs (AMD EPYC).", "the free atom in r²SCAN+rVV10, in our DFT code (1 atoms): 207 s on 8 vCPUs (AMD EPYC).", "the free atom in PBEsol, in our DFT code (1 atoms): 84 s on 8 vCPUs (AMD EPYC).", "the free atom in HSE06, in our DFT code (1 atoms): 171 s on 8 vCPUs (AMD EPYC).", "the free atom in DD-PBE0, in our DFT code (1 atoms): 172 s on 8 vCPUs (AMD EPYC 9755).", "the guest's own crystal, relaxed in r²SCAN, in our DFT code (2 atoms): 64 s on 8 vCPUs (AMD EPYC).", "the guest's own crystal, relaxed in r²SCAN+rVV10, in our DFT code (2 atoms): 63 s on 8 vCPUs (AMD EPYC).", "the guest's own crystal, relaxed in PBEsol, in our DFT code (2 atoms): 26 s on 8 vCPUs (AMD EPYC)."]}